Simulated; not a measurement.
{"formula": "Cu3Ta14S24", "space_group": "P1", "property": "plasma frequency and Fermi velocity", "method": {"name": "r²SCAN", "program": "The DFT code and BoltzTraP2 26.3.1", "known_error": "In our tests on 28 metals, its plasma frequencies missed the measured ones by 13% in the median and were mostly too high, most of all in the magnets Fe and FeSn, at 1.7 and 2.6 times the measured."}, "notes": ["BoltzTraP2 interpolated the bands from 1201 irreducible k-points. The sums over the Fermi surface are at 300 K, without spin–orbit coupling. The plasma frequency is Drude's, unscreened. All electrons are taken to have one mean free path λ, which isn't calculated. Correlations that make electrons heavier are left out."], "structure": {"cell": {"a": 6.664, "b": 8.798, "c": 12.966, "alpha": 92.33, "beta": 97.87, "gamma": 101.36}, "sites": [["Cu", "1a", 0, 0, 0], ["Cu", "1a", 0.1706, 0.6604, 0.0008], ["Cu", "1a", 0.5863, 0.4341, 0.9281], ["Ta", "1a", 0.0243, 0.4079, 0.7141], ["Ta", "1a", 0.0681, 0.0154, 0.2172], ["Ta", "1a", 0.1995, 0.0776, 0.7102], ["Ta", "1a", 0.228, 0.6876, 0.222], ["Ta", "1a", 0.3618, 0.7428, 0.7065], ["Ta", "1a", 0.3899, 0.3508, 0.2188], ["Ta", "1a", 0.5196, 0.4147, 0.7117], ["Ta", "1a", 0.561, 0.0198, 0.215], ["Ta", "1a", 0.6485, 0.0672, 0.4651], ["Ta", "1a", 0.6901, 0.0778, 0.7137], ["Ta", "1a", 0.7328, 0.6905, 0.2209], ["Ta", "1a", 0.8509, 0.7371, 0.7079], ["Ta", "1a", 0.8939, 0.3512, 0.2156], ["Ta", "1a", 0.9389, 0.3618, 0.4646], ["S", "1a", 0.0412, 0.6129, 0.5861], ["S", "1a", 0.0452, 0.8112, 0.3416], ["S", "1a", 0.1168, 0.6466, 0.8295], ["S", "1a", 0.1364, 0.4468, 0.0964], ["S", "1a", 0.203, 0.4739, 0.3437], ["S", "1a", 0.2089, 0.2855, 0.5882], ["S", "1a", 0.2757, 0.3073, 0.8353], ["S", "1a", 0.3116, 0.1212, 0.0936], ["S", "1a", 0.3777, 0.1435, 0.3411], ["S", "1a", 0.3837, 0.9554, 0.584], ["S", "1a", 0.4488, 0.9757, 0.8316], ["S", "1a", 0.4767, 0.7851, 0.0973], ["S", "1a", 0.5416, 0.6171, 0.5861], ["S", "1a", 0.5455, 0.8156, 0.3437], ["S", "1a", 0.6159, 0.6526, 0.8339], ["S", "1a", 0.6362, 0.4538, 0.0992], ["S", "1a", 0.7012, 0.2916, 0.5899], ["S", "1a", 0.7057, 0.4748, 0.3403], ["S", "1a", 0.7844, 0.3102, 0.8356], ["S", "1a", 0.8012, 0.1192, 0.094], ["S", "1a", 0.8811, 0.955, 0.5894], ["S", "1a", 0.8853, 0.1374, 0.3391], ["S", "1a", 0.9502, 0.9751, 0.8292], ["S", "1a", 0.9656, 0.7792, 0.0941]], "relaxed_in": "r²SCAN", "starting_structure": "a calculated one from the Materials Project"}, "values": {"plasma_frequency_eV": 1.42, "rms_fermi_velocity_1e5_m_per_s": 2.39, "resistivity_times_mean_free_path_1e-16_ohm_m2": 64.1, "lowest_plasma_frequency_eV": 1.23, "highest_plasma_frequency_eV": 1.68, "resistivity_times_mean_free_path_along_best_axis_1e-16_ohm_m2": 46.2, "resistivity_times_mean_free_path_along_worst_axis_1e-16_ohm_m2": 88.2}, "ground_state": {"method": "r²SCAN", "program": "dft", "energy_above_hull_meV_per_atom": 0, "magnetic_order": "none"}, "notes_on_the_results": {"notes": ["The plasma frequency is 1.68 eV at 3° from the normal to the bc plane, 1.31 at 13° from c and 1.23 at 15° from b, with a root mean square of 1.42. On their own k-mesh, these sums have 0.24 states per eV and atom at the Fermi level.", "The resistivity times λ is 46.2 × 10⁻¹⁶ Ω m² at 4° from the normal to the bc plane, 72.4 at 5° from b and 88.2 at 6° from c, with a harmonic mean of 64.1."]}, "run_times": {"this_property": ["r²SCAN single point with band energies, 8 runs (41 atoms, 72 k-points): from 47 s (bands at 58 k-points) to 11 min (bands at 422 k-points) on 16 vCPUs, summing to 62 min.", "BoltzTraP2, band interpolation and Boltzmann transport, 4 runs (41 atoms, 8 bands): from 2 s (58 irreducible k-points) to 5 s (1,201 irreducible k-points) on 4 vCPUs, summing to 11 s.", "Together these used 17 vCPU-hours."]}}